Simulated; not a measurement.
{"formula": "Ba2AlSnSe5", "space_group": "Cmc2_1", "property": "band gap", "method": {"name": "HSE06, without phonons or spin–orbit coupling, but for the values that name the coupling", "program": "dft", "known_error": "In our tests HSE06 closed several narrow gaps, of up to 0.3 eV, and an optical one of 0.75 eV. A zero can also be false where the real crystal has a lower symmetry."}, "notes": ["The calculation keeps the crystal's symmetry, so it could miss a gap that needs orbitals or charges to order, or atoms to pair."], "values": {"band_gap_eV": 0.0, "band_gap_with_spin_orbit_eV": 0.0}, "structure": {"cell": {"a": 4.192, "b": 18.833, "c": 13.182}, "sites": [["Ba", "4a", 0, 0.1143, 0], ["Ba", "4a", 0, 0.1278, 0.3661], ["Al", "4a", 0, 0.4399, 0.2522], ["Sn", "4a", 0, 0.2116, 0.6562], ["Se", "4a", 0, 0.0423, 0.6536], ["Se", "4a", 0, 0.2879, 0.016], ["Se", "4a", 0, 0.3164, 0.3068], ["Se", "4a", 0, 0.3516, 0.6809], ["Se", "4a", 0, 0.5014, 0.407]], "relaxed_in": "r²SCAN+rVV10", "starting_structure": "a calculated one from the Alexandria database"}, "ground_state": {"method": "r²SCAN+rVV10", "program": "dft", "energy_above_hull_meV_per_atom": 56, "band_gap_eV": 0.0, "band_gap_with_spin_orbit_eV": 0.0, "magnetic_order": "none"}, "notes_on_the_results": {"notes": ["When HSE06 is made self-consistent with spin–orbit coupling, there is still no gap."]}, "run_times": {"this_property": ["HSE06 single point with band energies (18 atoms, 40 k-points, bands at 12 k-points): 80 s on 32 vCPUs (AMD EPYC).", "r²SCAN+SOC single point with band energies (18 atoms, 81 k-points, with a search for the band edges over many further k-points): 2.4 min on 16 vCPUs (AMD EPYC).", "HSE06+SOC single point with band energies (18 atoms, 40 k-points, bands at 2 k-points): 28 min on 8 vCPUs (AMD EPYC).", "r²SCAN single point (18 atoms, 20 k-points): 17 s on 4 vCPUs (AMD EPYC).", "r²SCAN single point (18 atoms, 180 k-points): 25 s on 16 vCPUs (AMD EPYC).", "r²SCAN single point with band energies (18 atoms, 120 k-points, bands at 98 k-points): 48 s on 16 vCPUs (AMD EPYC).", "Together these used 5.4 vCPU-hours."]}}